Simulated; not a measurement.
{"formula": "Pd9Pt2Ag", "space_group": "P4/mmm", "property": "magnetocrystalline anisotropy and orbital moments", "method": {"name": "r²SCAN with spin–orbit coupling, in the projected form, by second variation, summed by tetrahedra, without the spins' canting", "program": "dft", "known_error": "On 20 ferromagnetic metals in our tests, given their measured structures and orders, it had the measured easy direction for 16 and the anisotropy constant within a factor of two for 10, but another order can reverse its sign. r²SCAN has no unique form for spins that can tilt. On 60 random magnets with small cells, in the DFT code but with smearing, older PAW data and coarser k-meshes, the spin–orbit part in its multicollinear form, which we trust less, differed from the projected form's by a median of 21%, and had the other sign for 6."}, "notes": ["The anisotropy field is 2K/M, the magnetic hardness is √(K/μ₀M²), and the bound on the energy product is for a coercivity as large as that field.", "With so heavy an element, second variation can be a third off a self-consistent result.", "The anisotropy is for 0 K, and includes the dipolar energy. We haven't tested the orbital moments against measurements.", "An element's sites are numbered as they come in the structure.", "The remaining notes are on the crystal's structure and ground state.", "The magnetic orders were compared without spin–orbit coupling, which is strong on Pt, and can change which is lowest."], "caution": "The crystal's structure or ground state is in some doubt; see the notes after the results.", "structure": {"cell": {"a": 3.918, "c": 11.854}, "sites": [["Pd", "1a", 0, 0, 0], ["Pd", "2e", 0, 0.5, 0.5], ["Pd", "2g", 0, 0, 0.334], ["Pd", "4i", 0, 0.5, 0.1695], ["Pt", "2h", 0.5, 0.5, 0.3359], ["Ag", "1c", 0.5, 0.5, 0]], "relaxed_in": "r²SCAN", "starting_structure": "a calculated one from the Alexandria database"}, "values": {"anisotropy_constant_MJ_per_m3": 1.41, "anisotropy_energy_meV_per_magnetic_atom": 0.15, "easy_axis": "c", "direction_is_clear_of_the_k_point_error": true, "anisotropy_field_T": 14, "magnetic_hardness_parameter": 5.44, "bound_on_the_energy_product_kJ_per_m3": 12, "spin_magnetisation_T": 0.24, "orbital_moments_μB": {"spins along c": {"Pd1": 0.024, "Pd2": 0.033, "Pd3": 0.002, "Pd4": 0.029, "Pt": 0.16}, "spins along a": {"Pd1": 0.039, "Pd2": 0.01, "Pd3": 0.025, "Pd4": 0.023, "Pt": 0.181}}}, "ground_state": {"method": "r²SCAN", "program": "dft", "energy_above_hull_meV_per_atom": 15, "magnetic_order": "ferromagnetic", "kind_of_order_is_decided_in_this_method": false}, "notes_on_the_results": {"notes": ["Spin–orbit coupling is added to the collinear state by second variation. In r²SCAN the spin moments within atomic spheres are Pd1 0.29, Pd2 0.43, Pd3 0.34, Pd4 0.33, Pt 0.43 μB. The magnetic atoms are taken to be those of Pd1, Pd2, Pd3, Pd4 and Pt.", "The easy axis is c. Spins at right angles to it, along a, cost 0.146 meV per magnetic atom more, so K = 1.41 MJ/m³, to within about 0.16 from the k-points and how they are summed. Within the plane, a is easier than [110] by 0.038 meV per magnetic atom.", "In meV per magnetic atom, the energy along a less that along c is made of +0.132 from spin–orbit coupling in second variation with smearing, +0.014 from removing the smearing and +0.000 from the dipolar fields between the atoms (without a sample's shape). Half the change in each element's spin–orbit energy is Pd −0.116, Pt +0.218, Ag +0.000. That splits what two elements cause together equally between them, and would add up to the first part if second order were exact.", "Orbital moments are means over a site's atoms, projected on orthogonalised (Löwdin) atomic orbitals, in second variation, and positive where parallel to the atom's spin.", "The dipolar part is summed over the spin density of the run without spin–orbit coupling. It leaves out each atom's field on itself, taking an atom to be all the points that lie nearest to it.", "In its projected form, r²SCAN sees the spin density only along the direction that is being tested, so a tilt of the spins away from that direction has no exchange field. Symmetry lets the spins cant when they lie along some of these directions. The projected form leaves out the energy of that canting, which can exceed the whole anisotropy, and reverse its sign.", "The finest k-mesh has 5,400 points. The directions' energies are summed on it by tetrahedra, which have no smearing but converge more slowly with the k-mesh. The density, the spin and orbital moments and the elements' shares have a Gaussian smearing of 0.1 eV. The PAW data and the cutoff, of 627 eV, are the defaults of the DFT code.", "The remaining notes are on the crystal's structure and ground state.", "The magnetic order is undecided, since the lowest states are too close to rank with confidence. DFT often gives a metal weak moments that the real one lacks, so this one's may not be real.", "Spin–orbit coupling takes the ground state's largest spin moment from 0.46 to 0.22 μB."]}, "run_times": {"this_property": ["r²SCAN single point (12 atoms, 200 k-points, spin-polarised): 31 s on 4 vCPUs (Intel Xeon).", "NumPy and SciPy, dipolar sum over the spin density: 6 s on 4 vCPUs (Intel Xeon).", "r²SCAN single point with force-theorem magnetic anisotropy, continued from the converged state, 2 runs (12 atoms, 200 k-points, spin-polarised): 4.1 min (1,600-point k-mesh for the non-self-consistent bands) and 8.7 min (5,400-point k-mesh for the non-self-consistent bands) on 4 vCPUs (Intel Xeon).", "Together these used 54 vCPU-minutes."]}}